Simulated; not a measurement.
{"formula": "Lu6UO12", "space_group": "R-3", "property": "band gap", "method": {"name": "HSE06, without phonons or spin–orbit coupling, but for the values that name the coupling", "program": "dft", "known_error": "In our three tests on gaps that end in an empty f level, HSE06 without spin–orbit coupling lay 0 to 1.1 eV above the measured optical gap."}, "notes": ["HSE06's band edges were sought on its k-mesh, at points where the ground state's bands lie at or near their edges, and where its own levels pointed to a narrower gap. So a place that symmetry doesn't fix is usually taken from those bands, and is only rough.", "The change that spin–orbit coupling makes to the gap is from HSE06 made self-consistent with it.", "Coordinates of k are in the reciprocal axes of the conventional cell."], "structure": {"cell": {"a": 9.786, "c": 9.169}, "sites": [["Lu", "18f", 0.0348, 0.2495, 0.6399], ["U", "3a", 0, 0, 0], ["O", "18f", 0.0281, 0.2178, 0.3955], ["O", "18f", 0.0312, 0.1966, 0.884]], "relaxed_in": "r²SCAN", "starting_structure": "a calculated one from the Materials Project"}, "values": {"band_gap_eV": 3.61, "gap_type": "indirect", "valence_top_at": "near k = (0.53, 0.25, 0.12)", "conduction_bottom_at": "zone-boundary point k = (0, 1, 0.5)", "least_direct_gap_eV": 3.66, "least_direct_gap_at": "near k = (0.53, 0.25, 0.12)", "band_gap_with_spin_orbit_eV": 3.48, "least_direct_gap_with_spin_orbit_eV": 3.52}, "ground_state": {"method": "r²SCAN", "program": "dft", "energy_above_hull_meV_per_atom": 0, "band_gap_eV": 1.85, "band_gap_with_spin_orbit_eV": 1.66, "magnetic_order": "none"}, "run_times": {"this_property": ["HSE06 single point with band energies, 2 runs (19 atoms): 90 s (3×3×3 k-mesh, bands at 3 k-points) and 3.5 min (54 k-points, bands at 6 k-points) on 16 vCPUs (AMD EPYC).", "HSE06+SOC single point with band energies (19 atoms, 3×3×3 k-mesh, bands at 3 k-points): 8.6 min on 16 vCPUs (AMD EPYC).", "Together these used 3.6 vCPU-hours."]}}